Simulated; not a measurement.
{"step": "cyclo[CH2CH2CH2CHCH]* → cyclo[CH2CH2CHCHCH]* + H*", "face": "ZrSi₂(021)", "about": "Part of a network of reactions for the thermal atomic layer deposition of ZrSi2 on itself. The slab was cut from the crystal at rev-vdW-DF2's lattice (a = 3.698, b = 14.789, c = 3.674 Å), and is 8.9 Å thick, with its lowest 56% of atoms held and Si outermost. In rev-vdW-DF2 it had the lowest surface energy, by only 2.8%, of 36 endings of 9 low-index faces that aren't polar, each in its smallest cell, at chemical potentials midway between those of the film's equilibria with its two neighbouring solids. In rev-vdW-DF2's tests of this slab with Cl, CO and an adatom, a finer k-mesh than the energies' moved an energy of adsorption by up to 0.02 eV (1.3%), a wider cell (where the site was the same) by 0.03 eV (2.3%), and more held layers by 0.10 eV (7.1%), where the percentages are of those energies' mean size. By rev-vdW-DF2's static energies this ending would take up more Si even at the film's Si-poor limit, so a lone fragment here binds to a face that would probably be partly covered.", "method": "Plane-wave PAW DFT in our DFT code. rev-vdW-DF2 made the structures and vibrations, from starts that learned potentials proposed, and r²SCAN+rVV10, optB88-vdW and RPBE are single points on those structures. optB88-vdW is close kin to rev-vdW-DF2, so their agreement shows little, and RPBE has no dispersion, so it binds large fragments too weakly. A star marks what is adsorbed. Each fragment is alone in its cell on a clean face, where a film that grows is crowded and rough. Energies are electronic, with no zero-point energy unless they say so. The slab is Zr18Si36, with its lowest 30 atoms held, in a cell of 0.92 nm² by 27.5 Å, with a dipole correction. Its k-mesh is 2×2 shifted for structures and 3×3 for energies, which are extrapolated from a Gaussian smearing of 0.2 eV. Each energy had a search for lower electronic states. rev-vdW-DF2's also tested for a magnet, and the other methods have spin only where it found one. Wavenumbers are with the slab held still, so by the reduced mass the stretch of a bond to one of its atoms is too low, by up to about half where that atom is much the lighter. Reactants and products are each at their lowest found, and apart, from runs that aren't among those timed here. Free molecules and solids were relaxed in rev-vdW-DF2 too, in cells and meshes of their own, and each method has one cutoff for them and the slab. Atoms count as bonded within 1.22 times the sum of their covalent radii plus 0.1 Å, and hollows of different stacking aren't told apart.", "search": "The learned potential PET-MAD began 18 scans and 40 guesses with the bonds half made, and refined the lowest, which it also tried at 24 other places. Another learned potential climbed from 32 copies of the lowest tops. DFT tried 4 of the lowest paths, and a lower one may exist. Moves between sites and conformers are taken to be faster than the step. One calculator jumped between all these structures, which is the likely cause of any warning on its trajectory's energy.", "known_errors": ["Against 15 barriers of small molecules on Ru, Rh, Ir and NiAl, derived from measurements (three are those of functionals that match molecular beams, one of them RPBE), the mean absolute error was 0.41 eV (46% of the mean size) in rev-vdW-DF2, 0.50 (55%) in r²SCAN+rVV10, 0.35 (39%) in optB88-vdW and 0.16 (18%) in RPBE. On average rev-vdW-DF2 put the 7 from the gas 0.56 eV (77%) too low, the 5 splittings on the surface 0.29 eV (31%) too low and the 3 recombinations 0.28 eV (22%) too high. In rev-vdW-DF2, 29 differences between them of over 0.2 eV (0.87 on average) were 58% off, and 86% had the right sign. So rev-vdW-DF2 missed our pass mark (0.2 eV and 25%, with differences under 50% off and 85% right in sign). RPBE met it. Trends between faces are barely tested. No measured case had a halogen, a precursor or a large ligand, or was on Mo or a silicide.", "A random 162 steps were searched again on PET-MAD alone, about three times as hard and from another seed. In rev-vdW-DF2 its top was over 0.1 eV lower (about 14% of a typical barrier) in 24, and that much higher in 11. Only 10 of the lower ones were converged saddles that lead to the products, and those were at most 0.5 eV lower.", "As a test of the program alone, VASP made r²SCAN+rVV10 single points on the same structures for 1099 steps of smaller fragments without spin. Its barriers differed from our DFT code's by a mean 0.004 eV (0.6% of their mean size), and by at most 0.03."], "outcome": "The top is a saddle that was converged on DFT's forces, with a negative curvature along its mode. DFT relaxations from its two sides gave the structures before and after it. Those could stop at 0.05 eV/Å, so either may be a shelf and no true minimum.", "top_above_the_reactants_eV": {"rev-vdW-DF2": 1.09, "r²SCAN+rVV10": 1.21, "optB88-vdW": 1.12, "RPBE": 1.3, "range": "0.21 eV, 18% of their mean size (0.12 eV without RPBE)"}, "top_above_the_free_molecule_eV": {"rev-vdW-DF2": -0.23, "r²SCAN+rVV10": -0.29, "optB88-vdW": -0.17, "RPBE": 1.03, "range": "1.32 eV, 307% of their mean size (0.12 eV without RPBE)", "signs": "differ, but only by RPBE's"}, "reaction_energy_eV": {"rev-vdW-DF2": 0.05, "r²SCAN+rVV10": 0.06, "optB88-vdW": 0.02, "RPBE": 0.19, "range": "0.17 eV, of values near zero (0.04 eV without RPBE)", "signs": "too near zero to tell"}, "rates": {"about": "By transition-state theory, at kT/h over the highest in free energy of the top and the two sides, with no tunnelling, diffusion or count of equivalent paths. Where two fragments meet, a constant is per site, and is to be multiplied by both coverages. The adsorbate's atoms vibrate harmonically on a rigid slab, with imaginary modes and those under 50 cm⁻¹ raised to that, which understates the entropy of what is loosely bound.", "°C": [200, 300, 400], "forward": {"rev-vdW-DF2_zero_point_change_to_the_top_eV": -0.16, "rev-vdW-DF2_prefactor_over_the_top_at_300_°C_per_s": "1.1e+13", "log10_rate_constant_per_s": {"rev-vdW-DF2": [3.1, 4.9, 6.2], "r²SCAN+rVV10": [1.7, 3.8, 5.2], "optB88-vdW": [2.8, 4.6, 6.0], "RPBE": [0.8, 3.0, 4.6], "range": [2.3, 1.9, 1.6], "range_without_RPBE": [1.4, 1.1, 1.0]}}, "backward": {"rev-vdW-DF2_zero_point_change_to_the_top_eV": -0.05, "rev-vdW-DF2_prefactor_over_the_top_at_300_°C_per_s": "4.9e+12", "log10_rate_constant_per_s": {"rev-vdW-DF2": [2.1, 3.9, 5.3], "r²SCAN+rVV10": [0.8, 2.9, 4.4], "optB88-vdW": [1.5, 3.4, 4.8], "RPBE": [1.3, 3.3, 4.8], "range": [1.3, 1.0, 0.9], "range_without_RPBE": [1.3, 1.0, 0.9]}}, "from_the_gas": {"about": "Of an ideal gas that is trapped at every collision, and then either leaves or takes this step, on 15 sites a nm².", "collisions_per_site_and_s_at_10_Pa": [9800.0, 8900.0, 8200.0], "log10_chance_per_collision": {"rev-vdW-DF2": [-1.5, -2.0, -2.3], "r²SCAN+rVV10": [-1.0, -1.5, -1.9], "optB88-vdW": [-2.1, -2.6, -2.8], "RPBE": [-14.9, -13.1, -11.8], "range": [13.9, 11.6, 9.9], "range_without_RPBE": [1.1, 1.1, 0.9]}}}, "in_rev-vdW-DF2": {"apart": {"cyclo[CH2CH2CH2CHCH]*": "C to 1 Si (×2)", "cyclo[CH2CH2CHCHCH]*": "C to 1 Zr; C to 1 Si", "H*": "H to 1 Si and 1 Zr"}, "along_the_path": {"before": {"eV_against_the_top_on_the_structures_mesh": -0.77, "parting_C5–H6_Å": 1.1, "bonded": "C to 1 Si; C to 1 Si and 1 Zr; H to 1 Zr"}, "top": {"eV_against_the_top_on_the_structures_mesh": 0.0, "parting_C5–H6_Å": 1.53, "bonded": "C to 1 Si; C to 1 Zr (×2); H to 1 Si and 1 Zr"}, "after": {"eV_against_the_top_on_the_structures_mesh": -0.51, "parting_C5–H6_Å": 2.65, "bonded": "C to 1 Si; H to 1 Si and 2 Zr"}}, "at_the_top": {"bonds_to_the_slab_Å": {"C1–Si(s)": [1.94], "C3–Zr(s)": [2.69], "C5–Zr(s)": [2.76], "H6–Si(s)": [1.76], "H6–Zr(s)": [2.03]}, "own_bonds_Å": {"C1–C3": 1.49, "C3–C5": 1.41, "C5–C8": 1.53, "C1–C11": 1.54, "C8–C11": 1.55}, "bader_charge_e": -1.0, "bader_charges_e": {"C1": -0.57, "C3": -0.18, "C5": -0.12, "C8": 0.03, "C11": 0.04}, "work_function_eV": {"clean": 4.95, "with_it": 4.09}, "d_band_centre_of_the_bonded_atoms_when_clean_eV": 1.31, "largest_move_of_a_slab_atom_Å": 0.25, "wavenumbers_cm-1": "786i 88 91 139 162 204 257 369 505 657 709 740 778 810 884 898 948 973 1013 1033 1058 1084 1154 1179 1214 1241 1262 1296 1335 1406 1431 1437 2853 2931 2958 2968 2984 3034 3075", "structure_Å": "C1 0.00 0.00 1.38; H2 1.02 0.18 1.75; C3 -0.85 1.22 1.34; H4 -0.43 2.22 1.25; C5 -2.17 0.95 1.76; H6 -3.27 0.84 0.70; H7 -2.75 1.75 2.22; C8 -2.24 -0.49 2.28; H9 -2.66 -0.51 3.30; H10 -2.91 -1.11 1.65; C11 -0.79 -1.01 2.23; H12 -0.35 -1.03 3.25; H13 -0.74 -2.04 1.85; Si(s) 0.14 -0.30 -0.53; Zr(s) -2.22 1.34 -0.97; Si(s) -4.88 0.79 0.00"}}, "notes": ["No barrier was sought between the gas and its adsorbed state."], "run_times": ["a search for a fragment's poses with the learned potential PET-MAD (67 atoms): 451 s on 16 vCPUs (AMD EPYC).", "a search for a step's saddles with the learned potential PET-MAD (67 atoms): 727 s on 16 vCPUs (AMD EPYC).", "rev-vdW-DF2 search for a saddle and its ends in our DFT code, with the learned potential PET-MAD choosing the steps, 2 runs (67 atoms): 386 to 414 s each on 16 vCPUs (AMD EPYC).", "rev-vdW-DF2 relaxation of a slab in our DFT code (54 atoms): 18 s on 16 vCPUs (AMD EPYC).", "rev-vdW-DF2 single point on a slab in our DFT code, with a search for lower electronic states, 3 runs (54 to 67 atoms): 10 to 415 s each on 16 vCPUs (AMD EPYC, Intel Xeon).", "r²SCAN+rVV10 single point on a slab in our DFT code, with a search for lower electronic states, 2 runs (54 to 67 atoms): 161 to 227 s each on 16 vCPUs (Intel Xeon).", "optB88-vdW single point on a slab in our DFT code, with a search for lower electronic states, 2 runs (54 to 67 atoms): 75 to 140 s each on 16 vCPUs (Intel Xeon).", "RPBE single point on a slab in our DFT code, with a search for lower electronic states, 2 runs (54 to 67 atoms): 26 to 42 s each on 16 vCPUs (AMD EPYC, Intel Xeon).", "searches for saddles and their ends with a learned potential, and not DFT (67 atoms): 19 s on one shared H100.", "rev-vdW-DF2 force constants of an adsorbate by finite differences in our DFT code, 3 runs (67 atoms): 158 to 717 s each on 16 vCPUs (AMD EPYC, Intel Xeon)."]}